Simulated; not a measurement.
{"formula": "Sc6CoNi5", "space_group": "Cmmm", "property": "plasma frequency and Fermi velocity", "method": {"name": "r²SCAN", "program": "The DFT code and BoltzTraP2 26.3.1", "known_error": "In our tests on 28 metals, its plasma frequencies missed the measured ones by 13% in the median and were mostly too high, most of all in the magnets Fe and FeSn, at 1.7 and 2.6 times the measured."}, "notes": ["BoltzTraP2 interpolated the bands from 12600 irreducible k-points. The sums over the Fermi surface are at 300 K, without spin–orbit coupling. The plasma frequency is Drude's, unscreened. All electrons are taken to have one mean free path λ, which isn't calculated. Correlations that make electrons heavier are left out.", "These are the figures of the magnetic order that is given, and can change much with that order.", "The remaining notes are on the crystal's structure and ground state.", "r²SCAN puts the magnetic metals Cr, Fe and Co too low in energy beside many of their compounds, so one that has been made can seem unstable, most of all where that element is among its competing phases.", "r²SCAN can give a metal moments that are too large, or that the real one lacks, and can choose the wrong order."], "values": {"plasma_frequency_eV": 3.74, "rms_fermi_velocity_1e5_m_per_s": 3.97, "resistivity_times_mean_free_path_1e-16_ohm_m2": 15.1, "lowest_plasma_frequency_eV": 2.58, "highest_plasma_frequency_eV": 4.97, "resistivity_times_mean_free_path_along_best_axis_1e-16_ohm_m2": 9.63, "resistivity_times_mean_free_path_along_worst_axis_1e-16_ohm_m2": 26.5}, "structure": {"cell": {"a": 4.462, "b": 13.379, "c": 6.28}, "sites": [["Sc", "4k", 0, 0, 0.2488], ["Sc", "8n", 0, 0.3333, 0.249], ["Co", "2b", 0.5, 0, 0], ["Ni", "2c", 0.5, 0, 0.5], ["Ni", "4i", 0, 0.1664, 0], ["Ni", "4j", 0, 0.1677, 0.5]], "relaxed_in": "r²SCAN", "starting_structure": "a calculated one from the Alexandria database"}, "ground_state": {"method": "r²SCAN", "program": "dft", "energy_above_hull_meV_per_atom": 6, "magnetic_order": "antiferromagnetic"}, "notes_on_the_results": {"notes": ["The plasma frequency is 4.97 eV along c, 3.27 along a and 2.58 along b, with a root mean square of 3.74. On their own k-mesh, these sums have 0.53 states per eV and atom at the Fermi level.", "The resistivity times λ is 9.63 × 10⁻¹⁶ Ω m² along c, 17.7 along a and 26.5 along b, with a harmonic mean of 15.1."]}, "run_times": {"this_property": ["r²SCAN single point with band energies, 91 runs (24 atoms, 252 k-points, spin-polarised): from 59 s (bands at 50 k-points) to 3.0 min (bands at 259 k-points) on 16 vCPUs (AMD EPYC), summing to 3.6 h.", "BoltzTraP2, band interpolation and Boltzmann transport, 5 runs (24 atoms, 22 bands): from 5 s (50 irreducible k-points) to 21 s (1,740 irreducible k-points) on 4 vCPUs (Intel Xeon), summing to 49 s.", "BoltzTraP2, band interpolation and Boltzmann transport, 2 runs (24 atoms, 22 bands): 74 s (4,660 irreducible k-points) and 12 min (12,600 irreducible k-points) on 32 vCPUs.", "Together these used 65 vCPU-hours."]}}